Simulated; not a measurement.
{"reaction": "Ti(OMe)3(OiPr) → Ti(OMe)2(OiPr) + OMe", "what": "Loss of OMe from isopropoxotrimethoxotitanium as a radical, in the gas", "ligands": {"OMe": "methoxo", "OiPr": "isopropoxo"}, "about": "Each species is calculated as one uncharged molecule in vacuum, in its lowest form found, whatever its form in a real solid, liquid or vapour. Molecules are chosen to fill series, and some have never been made.", "series": ["Loss of OMe from M(OMe)3(OiPr) as a radical, in the gas", "Loss of X from Ti(OiPr)X3 as a radical, in the gas", "Loss of OMe from Ti(OMe)3Z as a radical, in the gas"], "method": {"program": "The DFT code, in Gaussian basis sets, with all electrons and scalar relativity (X2C).", "structures": "Shapes, conformers and spins were searched with the learned potential OrbMol-v2. The lowest few of each spin were then relaxed in PBE0-D3(BJ), which also gave the harmonic vibrations. That used x2c-TZVPPall on C and H, and the energies' basis on other atoms.", "energies": "Single points on those structures, each with a search for lower electronic states, in x2c-TZVPPall (quadruple zeta from K on) with added diffuse functions, and with no counterpoise correction. Open shells are unrestricted, and so is a singlet where that lowers it. Each species has the spin that is lowest in ωB97M-V, which is the main method. ωB97M(2) is a double hybrid. Its second-order term can fail badly for a partly filled d shell, above all in the first row.", "CCSD(T)": "On restricted Hartree–Fock orbitals, in x2c-TZVPPall, plus MP2's change on going to x2c-QZVPPall with added diffuse functions. Hf to Hg instead have cc-pwCVTZ-PP and cc-pwCVQZ-PP, with core potentials. The valence is correlated, with any shells just under it, and the rest is frozen. It isn't extrapolated to a complete basis.", "thermal_terms": "An ideal gas at 1 bar, of rigid rotors with PBE0-D3(BJ)'s unscaled harmonic vibrations. The entropy of modes under about 100 cm⁻¹ is damped by Grimme's formula. Only one conformer counts, so entropies and free energies of floppy molecules are rough. All the methods share these terms, and the spin–orbit shift.", "charges_and_bond_orders": "Intrinsic charges and spin populations come from the DFT code's own form of intrinsic atomic orbitals, and bond orders are Wiberg–Mayer indices in similar orbitals.", "spin_orbit_coupling": "Only degenerate radicals' first-order lowering is counted, from their PBE0 orbitals, or for a free atom from the DFT code's built-in PBE atom."}, "check_against_measurements": "This reaction counts as unchecked, as the check had too few cases like it. On 30 measured transition metals' bond enthalpies (nearly all to F, Cl or methyl, and none of them to Zr or Hf), ωB97M-V is off by a mean of 18 kJ/mol (4.8%), and passes the marks that were set beforehand.", "check_of_the_search": "Of 139 random reactions that were searched again, with 2.5 times the effort and other random starts, 0 of 263 species and 2 of 32 saddles came out over 4 kJ/mol lower. The largest fall in a barrier was 41 kJ/mol (13%). The reaction enthalpies moved by a mean of 0.1 kJ/mol (0.04%). That leaves out 1 whose repeat hadn't ended.", "doubts": ["Some of these results are doubtful; see the notes after them."], "products_less_reactants": {"enthalpy_at_298_K_kJ_per_mol": {"ωB97M-V": 372.6, "PBE0-D3(BJ)": 372.3, "r²SCAN-D4": 393.8, "ωB97M(2)": 392.3, "CCSD(T)": 399.5}, "agreement": "The 5 values agree on its sign. They span 27 kJ/mol, or 7% of ωB97M-V's.", "its_parts_kJ_per_mol": {"ωB97M-V electronic energy": 386.8, "spin–orbit shift": -0.8, "PBE0-D3(BJ) zero-point energy": -15.4, "heating to 298 K": 2.0}, "PBE0-D3(BJ)_entropy_at_298_K_J_per_mol_K": 190, "ωB97M-V_Gibbs_energy_at_1_bar_kJ_per_mol": {"298 K": 316, "500 K": 275, "700 K": 234}, "D3(BJ)_dispersion's_part_of_PBE0's_value_kJ_per_mol": 14.5}, "the_broken_bond_in_PBE0-D3(BJ)": {"ligand": "OMe", "distances_Å": {"Ti–O": 1.795}, "bond_order": 0.95, "relaxed_force_constant_N_per_m": 335, "ligand's_intrinsic_charge_e": -0.38, "ligand's_Bader_charge_e": -0.59, "electronic_energy_to_part_the_unrelaxed_fragments_kJ_per_mol": 444, "their_relaxation_afterwards_kJ_per_mol": {"the rest": -53, "the ligand": -4}}, "ceilings_on_the_rate": {"method": "A rough ceiling, as no path was searched: the equilibrium constant, times the rate at which the two products would rejoin if every collision of hard spheres 5 Å across did so, and at most kT/h. A barrier to rejoining, a change of spin or the need to line up makes the real rate lower, perhaps by powers of ten. It's the forward rate alone, in the high-pressure limit, so a small molecule at a reactor's pressure can be far slower, and a surface far faster. The rates aren't checked against measurements, and an error of 10 kJ/mol changes one 8-fold at 300 °C. The methods share their entropies, whose error can be tenfold too, and isn't in the spread.", "200 °C": {"log10_of_the_rate_per_s": {"ωB97M-V": -21.1, "PBE0-D3(BJ)": -21.0, "r²SCAN-D4": -23.4, "ωB97M(2)": -23.2, "CCSD(T)": -24.0}, "spread_across_methods_in_powers_of_ten": 3.0, "in_ωB97M-V": {"set_by": "the products' parting", "ΔH_kJ_per_mol": 371, "log10_of_the_prefactor_of_exp(−ΔH/RT)_per_s": 19.9}}, "300 °C": {"log10_of_the_rate_per_s": {"ωB97M-V": -13.8, "PBE0-D3(BJ)": -13.8, "r²SCAN-D4": -15.8, "ωB97M(2)": -15.6, "CCSD(T)": -16.3}, "spread_across_methods_in_powers_of_ten": 2.5, "in_ωB97M-V": {"set_by": "the products' parting", "ΔH_kJ_per_mol": 371, "log10_of_the_prefactor_of_exp(−ΔH/RT)_per_s": 19.9}}, "400 °C": {"log10_of_the_rate_per_s": {"ωB97M-V": -8.8, "PBE0-D3(BJ)": -8.7, "r²SCAN-D4": -10.4, "ωB97M(2)": -10.3, "CCSD(T)": -10.9}, "spread_across_methods_in_powers_of_ten": 2.1, "in_ωB97M-V": {"set_by": "the products' parting", "ΔH_kJ_per_mol": 370, "log10_of_the_prefactor_of_exp(−ΔH/RT)_per_s": 19.9}}}, "species": [{"species": "Ti(OMe)3(OiPr)", "name": "isopropoxotrimethoxotitanium", "formula": "C6H16O4Ti", "spin": "singlet", "starts_relaxed": {"by the learned potential": 40, "by DFT, until clearly higher": 3}, "in_PBE0-D3(BJ)": {"bonds_to_the_centre": [{"ligand": "OMe", "count": 3, "distances_Å": {"Ti–O": 1.795}, "bond_order": 0.95, "relaxed_force_constant_N_per_m": 335, "ligand's_intrinsic_charge_e": -0.38}, {"ligand": "OiPr", "count": 1, "distances_Å": {"Ti–O": 1.792}, "bond_order": 0.97, "relaxed_force_constant_N_per_m": 350, "ligand's_intrinsic_charge_e": -0.37}], "angles_degrees": {"O–Ti–O": [109, 110]}, "centre's_charge_e": {"intrinsic": 1.5, "Bader": 2.32}, "dipole_moment_D": 0.32, "highest_filled_level_eV": -7.59, "orbital_gap_eV": 7.05, "zero_point_energy_kJ_per_mol": 585.3, "entropy_at_298_K_J_per_mol_K": 580, "strongest_harmonic_infrared_bands_[cm⁻¹,km/mol]": [[645, 373], [1166, 280], [1170, 428], [1191, 928], [3004, 312]], "atoms_Å": "Ti 0.000 0.000 0.000; C 2.939 0.349 -0.631; O 1.778 -0.217 -0.115; H 3.585 -0.431 -1.045; H 3.495 0.869 0.157; H 2.715 1.071 -1.424; C -1.313 1.203 -2.468; O -0.559 1.094 -1.304; H -0.680 1.525 -3.300; H -2.107 1.945 -2.336; H -1.775 0.246 -2.737; C -1.697 -2.480 0.443; O -0.797 -1.597 -0.145; H -2.184 -2.032 1.316; H -2.473 -2.763 -0.276; H -1.180 -3.390 0.764; C 1.313 1.675 2.935; C 0.026 0.873 2.913; C 0.186 -0.480 3.579; O -0.419 0.711 1.590; H 2.105 1.126 2.421; H 1.174 2.634 2.434; H 1.633 1.864 3.962; H -0.753 1.439 3.441; H -0.749 -1.041 3.536; H 0.472 -0.366 4.627; H 0.962 -1.059 3.072"}}, {"species": "Ti(OMe)2(OiPr)", "name": "isopropoxodimethoxotitanium", "formula": "C5H13O3Ti", "spin": "doublet", "⟨S²⟩_in_ωB97M-V": 0.752, "starts_relaxed": {"by the learned potential": 32, "by DFT, until clearly higher": 3}, "in_PBE0-D3(BJ)": {"bonds_to_the_centre": [{"ligand": "OMe", "count": 2, "distances_Å": {"Ti–O": 1.792}, "bond_order": 0.95, "relaxed_force_constant_N_per_m": 403, "ligand's_intrinsic_charge_e": -0.42}, {"ligand": "OiPr", "count": 1, "distances_Å": {"Ti–O": 1.79}, "bond_order": 0.96, "relaxed_force_constant_N_per_m": 395, "ligand's_intrinsic_charge_e": -0.41}], "angles_degrees": {"O–Ti–O": [120]}, "centre's_charge_e": {"intrinsic": 1.24, "Bader": 1.92}, "centre's_intrinsic_spin_population": 1.07, "dipole_moment_D": 0.21, "highest_filled_level_eV": -5.25, "orbital_gap_eV": 4.34, "zero_point_energy_kJ_per_mol": 474.4, "entropy_at_298_K_J_per_mol_K": 536, "strongest_harmonic_infrared_bands_[cm⁻¹,km/mol]": [[619, 268], [1210, 690], [1226, 807], [3003, 282], [3071, 150]], "atoms_Å": "Ti 0.000 0.000 0.000; C -3.141 0.236 0.403; O -1.775 0.099 0.226; H -3.495 -0.409 1.214; H -3.402 1.271 0.649; H -3.677 -0.042 -0.511; C 1.525 -2.752 0.427; O 0.858 -1.554 0.234; H 1.239 -3.206 1.381; H 1.285 -3.461 -0.372; H 2.610 -2.598 0.432; C 1.833 3.490 0.427; C 1.792 2.521 -0.739; C 3.168 1.985 -1.085; O 0.928 1.466 -0.442; H 0.830 3.850 0.660; H 2.236 2.994 1.313; H 2.465 4.350 0.195; H 1.387 3.046 -1.616; H 3.843 2.796 -1.365; H 3.592 1.461 -0.225; H 3.105 1.283 -1.918"}}, {"species": "OMe", "name": "methoxyl radical", "formula": "CH3O", "smiles": "C[O]", "spin": "doublet", "⟨S²⟩_in_ωB97M-V": 0.754}], "notes_on_the_results": {"doubts": ["ωB97M-V's reaction energy is 27 kJ/mol below CCSD(T)'s 414 (both electronic), so the main value is unsure."]}, "run_times": ["search over shapes, conformers and spins, with the learned potential OrbMol-v2, 3 runs (5 to 27 atoms): 16 to 280 s each on 4 vCPUs (AMD EPYC).", "PBE0-D3(BJ) relaxations and vibrations, in the DFT code (27 atoms): 482 s on 16 vCPUs (AMD EPYC).", "single points in four functionals, with PBE0's charges and bond orders, in the DFT code (27 atoms): 164 s on 16 vCPUs (AMD EPYC).", "PBE0-D3(BJ) relaxations and vibrations, in the DFT code (22 atoms): 1,003 s on 8 vCPUs (AMD EPYC).", "single points in four functionals, with PBE0's charges and bond orders, in the DFT code (22 atoms): 424 s on 8 vCPUs (AMD EPYC).", "PBE0-D3(BJ) relaxations and vibrations, in the DFT code (5 atoms): 26 s on 4 vCPUs (AMD EPYC).", "single points in four functionals, with PBE0's charges and bond orders, in the DFT code (5 atoms): 17 s on 4 vCPUs (AMD EPYC).", "CCSD(T) in a triple-zeta basis, and MP2 in a quadruple-zeta one, in the DFT code, 2 runs (22 to 27 atoms): 44 to 59 s each on one H200.", "CCSD(T) in a triple-zeta basis, and MP2 in a quadruple-zeta one, in the DFT code (5 atoms): 16 s on 4 vCPUs (AMD EPYC).", "PBE0-D3(BJ) single points of the two unrelaxed fragments, in the DFT code (22 atoms): 26 s on 8 vCPUs (AMD EPYC)."]}